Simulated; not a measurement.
{"formula": "GaN", "space_group": "F-43m", "property": "the optical frequencies, with the atoms that move in each", "method": {"name": "lattice dynamics at Γ, starting from the crystal as relaxed in SCAN", "program": "VASP 6.6.1", "run_in": "SCAN", "as_run": ["VASP calculated the vibrations at Γ from displacements in SCAN, for the relaxed crystal."], "in_general": "The harmonic frequencies at the zone centre of the primitive cell are calculated in the ground state's own method and magnetic order, for a metal or an insulator. They leave out the longitudinal shift, anharmonicity and the rest of the zone, so they can't show that a crystal is stable. Against 15 or more crystals' measurements, r²SCAN's and HSE06's highest frequency was typically 2 or 3% off, more if soft. Our DFT code gives the force constants, or VASP the forces on displaced atoms, from which our own scripts take them. The scripts impose the crystal's symmetry and the acoustic sum rule, and find the modes."}, "notes": ["VASP calculated the vibrations at Γ from displacements in SCAN, for the relaxed crystal."], "structure": {"cell": {"a": 4.498}, "sites": [["Ga", "4a", 0, 0, 0], ["N", "4c", 0.25, 0.25, 0.25]], "relaxed_in": "SCAN", "starting_structure": "a calculated one from the Open Quantum Materials Database"}, "values": {"lowest_optical_vibration_at_Γ_in_cm⁻¹": 547, "highest_vibration_at_Γ_without_the_longitudinal_shift_in_cm⁻¹": 547}, "notes_on_the_results": {"notes": ["Optical vibrations at Γ in cm⁻¹: 547 (×3). Its kinetic energy is 83% N and 17% Ga. In a polar crystal these are the transverse frequencies.", "Each element's frequency in cm⁻¹, if one of its atoms moved in every primitive cell, all in step, with the other atoms held, as a root mean square over sites and directions: Ga 224 and N 499. That leaves out the forces between an atom and its own copies, the nearest 3.2 Å away, so an atom that moved alone could be far faster. The root mean square of all the frequencies at Γ, with the three acoustic ones as zero, is 387 cm⁻¹."]}, "run_times": {"this_calculation": ["VASP, SCAN forces in one displaced cell for Γ phonons, 4 runs (2 atoms, 9×9×9 k-mesh): 60 to 89 s each on 16 vCPUs (AMD EPYC), summing to 5.2 min."]}}